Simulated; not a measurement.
{"formula": "NH4SbCl6", "space_group": "C2/c", "property": "band gap under pressure", "method": {"name": "r²SCAN+rVV10, from cells of slightly less and more volume with the shape and atoms relaxed, at 0 K", "program": "dft", "known_error": "In our tests of r²SCAN on nine mostly stiff crystals without moments, the gap's dE/d ln V was on average 1.0 eV from the measured one and its dE/dP 7 meV per GPa, though a soft crystal's error per GPa can be many times that."}, "notes": ["Its molecules, chains or layers are only weakly bound to one another, so the modulus, and any slope per GPa, is rough.", "The slopes leave out spin–orbit coupling, which can change them.", "The remaining notes are on the crystal's structure and ground state.", "In a crystal of molecules, the gap in r²SCAN+rVV10 was typically 35 to 45% narrower than by G₀W₀ in our tests."], "caution": "Some of these results are doubtful; see the notes after them.", "structure": {"cell": {"a": 11.952, "b": 6.213, "c": 11.878, "beta": 99.92}, "sites": [["N", "4e", 0, 0.0964, 0.25], ["H", "8f", 0.0261, 0.0007, 0.3198], ["H", "8f", 0.0663, 0.1911, 0.2347], ["Sb", "4c", 0.25, 0.25, 0], ["Cl", "8f", 0.0785, 0.3907, 0.8902], ["Cl", "8f", 0.1475, 0.0651, 0.5345], ["Cl", "8f", 0.2052, 0.4135, 0.1695]], "relaxed_in": "r²SCAN+rVV10", "starting_structure": "a measured one from the Crystallography Open Database"}, "values": {"gap_slope_with_pressure_meV_per_GPa": 45.4, "gap_slope_with_log_volume_eV": -0.67, "least_direct_gap_slope_with_log_volume_eV": -0.67, "hydrostatic_bulk_modulus_GPa": 14.7}, "ground_state": {"method": "r²SCAN+rVV10", "program": "dft", "energy_above_hull_meV_per_atom": 0, "band_gap_eV": 2.5, "band_gap_with_spin_orbit_eV": 2.5, "magnetic_order": "none"}, "notes_on_the_results": {"notes": ["With 2% less and more volume (steps of 0.02 in ln V), and the shape and atoms relaxed, the pressure changes by +0.32 and −0.27 GPa, which is a bulk modulus of 14.7 GPa. Each 1% of volume changes a by 0.26%, b by 0.49% and c by 0.22%, and the angles too.", "The r²SCAN+rVV10 gap changes by +14 meV when squeezed and by −12 meV when stretched, so dE/d ln V is −0.67 eV and dE/dP is 45.4 meV per GPa.", "The gap stays direct, so the least direct gap has nearly the same slope.", "Its elastic constants didn't settle whether the structure is mechanically stable, and these results are for it with its symmetry kept.", "A slope of under 1 eV in the volume is within the method's error, so even its sign is unsure."]}, "run_times": {"this_property": ["r²SCAN+rVV10 relaxation in a fixed cell, 9 runs (24 atoms, 100 k-points): from 13 s (3 steps) to 26 s (6 steps) on 16 vCPUs (AMD EPYC), summing to 2.9 min.", "r²SCAN+rVV10 single point with band energies, 3 runs (24 atoms, 24 k-points, bands at 32 k-points): 9 to 11 s each on 16 vCPUs (AMD EPYC), summing to 30 s.", "Together these used 54 vCPU-minutes."]}}